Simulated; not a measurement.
{"formula": "Zr2Ru3In", "space_group": "P4/mmm", "property": "Bader charges", "method": {"name": "r²SCAN, with Bader's analysis of the density", "program": "our DFT code", "known_error": "In our tests on over 100 crystals, our DFT code's and VASP's mean charges of an element differed by 0.01 e in the median, and by about 0.3 e at most, in perchlorates, where our DFT code's match a calculation with all the electrons."}, "notes": ["Sites are numbered by element in the order of the structure's list, and are given only where an element's atoms differ by 0.05 e or more.", "A Bader charge is not an oxidation state: in a salt it's usually smaller, and in an alloy it also counts how the atoms share the space.", "Our own script averages the atoms' charges, and gives any maximum of the density on a bond between two like atoms of a non-metal or metalloid to those atoms.", "Electrons between the atoms, as in an electride, count as an atom's unless the density has a maximum there."], "structure": {"cell": {"a": 3.256, "c": 9.627}, "sites": [["Zr", "2g", 0, 0, 0.1719], ["Ru", "1c", 0.5, 0.5, 0], ["Ru", "2h", 0.5, 0.5, 0.3306], ["In", "1b", 0, 0, 0.5]], "relaxed_in": "r²SCAN", "starting_structure": "a calculated one from the Alexandria database"}, "values": {"mean_charges_e": {"Zr": 1.58, "Ru": -1.2, "In": 0.46}, "charges_of_unlike_sites_e": {"Ru1": -1.44, "Ru2": -1.09}, "mean_basin_volumes_Å3": {"Zr": 12.7, "Ru": 20.2, "In": 15.9}}, "ground_state": {"method": "r²SCAN", "program": "our DFT code", "energy_above_hull_meV_per_atom": 31, "magnetic_order": "none"}, "run_times": {"this_property": ["Our DFT code, r²SCAN single point with Bader charges (6 atoms, 864 k-points): 16 s on 4 vCPUs (AMD EPYC)."]}}